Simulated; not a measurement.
{"formula": "LaCoCuAl5", "space_group": "Imm2", "property": "orbital make-up of the electronic states", "method": {"name": "r²SCAN, with Löwdin's projections of the states", "program": "our DFT code", "known_error": "In our tests on 61 crystals, our DFT code and VASP agreed within 0.05 eV on a centre and 1 point on a share nine times in ten, but another choice of orbitals often changes a share by 10 to 60% of itself, and typically moves a centre by 0.1 eV, or by 0.3 for an early metal's d and 0.7 for a metal's p."}, "notes": ["Our DFT code projects the states on free atoms' orbitals, made orthogonal by Löwdin's method, and our own script averages over energy, so counts and shares are approximate.", "A shell's centre is the mean energy of the middle 80% of its filled states, over all its element's atoms, and its marks are the means around their 10% and 90% points. Its count includes its share of the bonds, so a formally empty shell has one too.", "Energies are from the Fermi level, and states are counted down to −12 eV, or −17 for La 5d and Al 3p. A shell may have gaps between its marks, so its centre is a mean and needn't be a level. Weight in a distant band can pull a mark far out, and the centre too.", "Densities of states are of both spins, and are converged to about 5%, except beside narrow peaks and in dips. Those at the Fermi level are averaged over about 0.1 eV, so beside a steep edge they take in its tail.", "The rest of the states lies in shells that aren't named, such as most elements' outer s, or in no orbital, as between the atoms. Most metals' empty p shells aren't projected on, so their neighbours' counts and shares take in part of that weight.", "The d shell of La is wide enough to take in part of the neighbours' states, so its weight in the filled states and at the Fermi level can be too high.", "The f shell of La is empty in the free atom, so its count is mixed in from other states, and its weight in the filled states and at the Fermi level depends much on the projection.", "The remaining notes are on the crystal's structure and ground state.", "r²SCAN puts the magnetic metals Cr, Fe and Co too low in energy beside many of their compounds, so one that has been made can seem unstable, most of all where that element is among its competing phases."], "values": {"filled_shells": {"La 5d": {"electrons_per_atom": 2.2, "centre_eV": -2.4, "lower_mark_eV": -6.0, "upper_mark_eV": -0.5}, "La 4f": {"electrons_per_atom": 0.2, "centre_eV": -1.48, "lower_mark_eV": -4.3, "upper_mark_eV": -0.2}, "Co 3d": {"electrons_per_atom": 8.1, "centre_eV": -1.66, "lower_mark_eV": -3.0, "upper_mark_eV": -0.6}, "Cu 3d": {"electrons_per_atom": 9.7, "centre_eV": -4.22, "lower_mark_eV": -5.0, "upper_mark_eV": -3.2}, "Al 3p": {"electrons_per_atom": 2.2, "centre_eV": -3.49, "lower_mark_eV": -7.6, "upper_mark_eV": -0.9}}, "states_at_the_fermi_level_per_eV_per_atom": 0.37, "mean_states_per_eV_per_atom_in_ranges_from_the_fermi_level": {"−1.5 to 0 eV": 0.61, "−0.3 to 0 eV": 0.36, "0 to 0.3 eV": 0.39, "0 to 1.5 eV": 0.33}, "shares_at_the_fermi_level_percent": {"Al 3p": 38, "Co 3d": 27, "La 5d": 16, "La 4f": 3, "Cu 3d": 3, "the rest": 13}, "states_at_the_fermi_level_per_eV_per_atom_of_its_element": {"La 5d": 0.47, "La 4f": 0.095, "Co 3d": 0.79, "Cu 3d": 0.076, "Al 3p": 0.22}}, "structure": {"cell": {"a": 4.016, "b": 7.067, "c": 9.709}, "sites": [["La", "2a", 0, 0, 0], ["Co", "2b", 0, 0.5, 0.234], ["Cu", "2b", 0, 0.5, 0.7595], ["Al", "2b", 0, 0.5, 0.0017], ["Al", "4d", 0, 0.182, 0.6622], ["Al", "4d", 0, 0.1951, 0.3423]], "relaxed_in": "r²SCAN", "starting_structure": "a calculated one from the Open Quantum Materials Database"}, "ground_state": {"method": "r²SCAN", "program": "our DFT code", "energy_above_hull_meV_per_atom": 24, "magnetic_order": "none"}, "notes_on_the_results": {"notes": ["Within 1.5 eV of the Fermi level the density of states, per eV and atom and averaged over about 0.1 eV, is highest (0.86) at −1.20 eV. Within 1.5 eV of the Fermi level it is lowest (0.25) at +1.00 eV."]}, "run_times": {"this_property": ["Our DFT code, r²SCAN single point with density of states (8 atoms, 10×10×10 k-mesh, 19×19×19 k-mesh for the density of states): 68 s on 16 vCPUs (AMD EPYC)."]}}